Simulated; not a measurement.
{"formula": "Pd2Al", "space_group": "Pnma", "property": "relaxed structure and ground state", "method": {"name": "r²SCAN", "program": "VASP 6.6.1", "in_general": "The crystal is relaxed with density functional theory in VASP, a plane-wave PAW code, using r²SCAN, a meta-GGA functional, with spin. DFT starts from a learned potential's guess (PET-MAD or PET-OMat) where that lies near the starting structure, and from the starting structure too where the guess goes far. A few collinear magnetic orders are tried wherever a moment survives, and the relaxation keeps the starting symmetry unless such an order lowers it. All this is at 0 K, for perfectly ordered crystals, without zero-point energy, spin–orbit coupling, a Hubbard U or long-range dispersion forces. VASP gives the energies, forces and stresses, and our own optimiser moves the atoms and the cell, with the stress corrected for the finite cutoff."}, "values": {"volume_Å3_per_atom": 14.34, "density_g_per_cm3": 9.26, "formation_energy_eV_per_atom": -0.83, "cohesive_energy_eV_per_atom": 4.76, "band_gap_eV": 0.0, "magnetic_order": "none"}, "structure": {"cell": {"a": 5.424, "b": 4.071, "c": 7.794}, "sites": [["Pd", "4c", 0.0418, 0.25, 0.2111], ["Pd", "4c", 0.1651, 0.25, 0.5667], ["Al", "4c", 0.1955, 0.25, 0.8949]], "relaxed_in": "r²SCAN", "starting_structure": "a calculated one from the Materials Project", "before_relaxation": {"space_group": "Pnma", "cell": {"a": 5.42, "b": 4.072, "c": 7.813}, "sites": [["Pd", "4c", 0.0426, 0.25, 0.2118], ["Pd", "4c", 0.1658, 0.25, 0.5661], ["Al", "4c", 0.1946, 0.25, 0.8949]]}}, "notes_on_the_results": {"notes": ["Relaxed Pd₂Al: space group Pnma, 12 atoms in the primitive cell, 14.34 Å³ per atom, 9.26 g/cm³", "Neighbours: Pd1 has 5 Al (2 at 2.55, 1 at 2.60 and 2 at 2.87 Å) and 8 Pd at 2.78 to 2.98 Å. Pd2 has 5 Al (2 at 2.55, 2 at 2.56 and 1 at 2.89 Å) and 8 Pd at 2.82 to 2.98 Å. Al has 10 Pd at 2.55 to 2.89 Å. The shortest Al–Al distance is 3.37 Å.", "Formation energy: −0.830 eV per atom, from fcc Pd (space group Fm-3m, ferromagnetic in r²SCAN, unlike the real metal; the moments lower it by about 10 meV per atom) and fcc Al (space group Fm-3m).", "Cohesive energy: 4.76 eV per atom, from free atoms. The elements' own are Pd 4.09, Al 3.60.", "Magnetism: no moments. No lower state came from starting with parallel spins.", "Band gap (r²SCAN): none, so it is a metal. The density of states at the Fermi level, averaged over about 0.1 eV, is 0.38 per eV per atom."]}, "run_times": {"this_calculation": ["VASP, r²SCAN single point, 3 runs (12 atoms, light settings): from 3.7 min (36 k-points, spin-polarised) to 10 min (140 k-points, spin-polarised) on 4 vCPUs (AMD EPYC), summing to 20 min.", "VASP, r²SCAN single point (12 atoms, 280 k-points): 4.4 min on 16 vCPUs (AMD EPYC).", "The learned potential PET-OMat, finite-difference Hessian to precondition DFT's relaxation, 2 runs (12 atoms): 10 to 11 s each on 4 vCPUs (AMD EPYC).", "VASP, r²SCAN relaxation, 2 runs (12 atoms): 4.6 min (120 k-points, 2 steps) and 9.1 min (280 k-points, 3 steps) on 16 vCPUs (AMD EPYC).", "VASP, r²SCAN single point with band energies (12 atoms, 280 k-points, bands at 150 k-points): 5.7 min on 16 vCPUs (Intel Xeon).", "Together these used 7.7 vCPU-hours."]}}